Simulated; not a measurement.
{"formula": "SrAu4Zn2Al", "space_group": "R-3m", "property": "orbital make-up of the electronic states", "method": {"name": "r²SCAN, with Löwdin's projections of the states", "program": "our DFT code", "known_error": "In our tests on 61 crystals, our DFT code and VASP agreed within 0.05 eV on a centre and 1 point on a share nine times in ten, but another choice of orbitals often changes a share by 10 to 60% of itself, and typically moves a centre by 0.1 eV, or by 0.3 for an early metal's d and 0.7 for a metal's p."}, "notes": ["Our DFT code projects the states on free atoms' orbitals, made orthogonal by Löwdin's method, and our own script averages over energy, so counts and shares are approximate.", "A shell's centre is the mean energy of the middle 80% of its filled states, over all its element's atoms, and its marks are the means around their 10% and 90% points. Its count includes its share of the bonds, so a formally empty shell has one too.", "In our tests against measurement (in arXiv:1505.05245 and arXiv:2007.11150), r²SCAN put the d states of Zn and Cd 1.6 to 3.2 eV too high.", "Energies are from the Fermi level, and states are counted down to −12 eV, or −17 for Zn 3d and Al 3p. A shell may have gaps between its marks, so its centre is a mean and needn't be a level. Weight in a distant band can pull a mark far out, and the centre too.", "Densities of states are of both spins, and are converged to about 5%, except beside narrow peaks and in dips. Those at the Fermi level are averaged over about 0.1 eV, so beside a steep edge they take in its tail.", "The empty d shell of Sr is projected on for the shares, and not for the counts.", "The d shell of Sr is wide enough to take in part of the neighbours' states, so its weight at the Fermi level can be too high.", "These states are calculated without spin–orbit coupling, which would split Au 5d."], "caution": "Some of these results are doubtful; see the notes after them.", "structure": {"cell": {"a": 4.421, "c": 27.826}, "sites": [["Sr", "3a", 0, 0, 0], ["Au", "6c", 0, 0, 0.1373], ["Au", "6c", 0, 0, 0.4061], ["Zn", "6c", 0, 0, 0.243], ["Al", "3b", 0, 0, 0.5]], "relaxed_in": "r²SCAN", "starting_structure": "a calculated one from the Alexandria database"}, "values": {"filled_shells": {"Au 5d": {"electrons_per_atom": 9.7, "centre_eV": -5.05, "lower_mark_eV": -6.7, "upper_mark_eV": -3.8}, "Zn 3d": {"electrons_per_atom": 10.0, "centre_eV": -7.59, "lower_mark_eV": -7.9, "upper_mark_eV": -6.5}, "Al 3p": {"electrons_per_atom": 2.7, "centre_eV": -4.57, "lower_mark_eV": -8.1, "upper_mark_eV": -0.5}}, "states_at_the_fermi_level_per_eV_per_atom": 0.35, "mean_states_per_eV_per_atom_in_ranges_from_the_fermi_level": {"−1.5 to 0 eV": 0.33, "−0.3 to 0 eV": 0.34, "0 to 0.3 eV": 0.32, "0 to 1.5 eV": 0.32}, "shares_at_the_fermi_level_percent": {"Sr 4d": 22, "Al 3p": 19, "Au 5d": 11, "the rest": 47}, "states_at_the_fermi_level_per_eV_per_atom_of_its_element": {"Sr 4d": 0.61, "Au 5d": 0.079, "Zn 3d": 0.007, "Al 3p": 0.52}}, "ground_state": {"method": "r²SCAN", "program": "our DFT code", "energy_above_hull_meV_per_atom": 92, "magnetic_order": "none"}, "notes_on_the_results": {"notes": ["Within 1.5 eV of the Fermi level the density of states, per eV and atom and averaged over about 0.1 eV, is highest (0.37) at −1.35 eV. Within 1.5 eV of the Fermi level it is lowest (0.29) at −0.55 eV.", "The rest of the states lies in shells that aren't named, such as most elements' outer s, or in no orbital, as between the atoms. At the Fermi level it is so large that the named shells are a poor description. Most metals' empty p shells aren't projected on, so their neighbours' counts and shares take in part of that weight."]}, "run_times": {"this_property": ["Our DFT code, r²SCAN single point with density of states, 2 runs (8 atoms, 9×9×9 k-mesh, 17×17×17 k-mesh for the density of states): 15 to 41 s each on 16 vCPUs.", "Of these, the runs added for the analysis of the shells (methods run: r²SCAN) used 4.0 vCPU-minutes.", "Of these, the runs added for the analysis of the Fermi level (methods run: r²SCAN) used 11 vCPU-minutes.", "A calculation may also rest on runs that weren't added for it."]}}